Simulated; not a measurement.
{"formula": "Ba2GaGe", "space_group": "Amm2", "property": "electric field gradients and quadrupole couplings", "method": {"name": "r²SCAN", "program": "dft", "known_error": "In our tests on 74 crystals, none a known magnet or with a U, 83 quadrupole couplings lay typically 10% from the measured ones, but small ones can be far off, and in four salts with nearly degenerate d orbitals Fe's Mössbauer splittings were mostly 1.6 to 3 times too large."}, "notes": ["The gradients are for atoms at rest. Vzz is the tensor's principal value of largest size. A coupling is the size of eQVzz/h, for the isotope's tabulated quadrupole moment Q (Stone, IAEA, INDC(NDS)-0833, 2021). A site's number counts its element's sites in the structure's order.", "The gradients are those of the magnetic state, whose order, uneven filling of the orbitals or slight distortion can give a site a gradient or an asymmetry that the structure's symmetry forbids. Where it makes a site's atoms differ, the largest is given. An NQR line leaves out the hyperfine field of that order, which would split it."], "caution": "Some of these results are doubtful; see the notes after them.", "values": {"sites": {"Ba1": {"Vzz_1e21_V_per_m2": 3.67, "asymmetry": 0.92, "isotope": "137Ba", "quadrupole_coupling_size_MHz": 20.9, "highest_NQR_line_MHz": 11.8}, "Ba2": {"Vzz_1e21_V_per_m2": 3.01, "asymmetry": 0.22, "isotope": "137Ba", "quadrupole_coupling_size_MHz": 17.2, "highest_NQR_line_MHz": 8.65}, "Ga": {"Vzz_1e21_V_per_m2": -3.06, "asymmetry": 0.76, "Vzz_axis": "along c", "isotope": "69Ga", "quadrupole_coupling_size_MHz": 12.6, "highest_NQR_line_MHz": 6.9}, "Ge": {"Vzz_1e21_V_per_m2": -5.79, "asymmetry": 0.83, "isotope": "73Ge", "quadrupole_coupling_size_MHz": 27.4, "highest_NQR_line_MHz": 4.3}}}, "structure": {"cell": {"a": 4.371, "b": 5.004, "c": 12.547}, "sites": [["Ba", "2a", 0, 0, 0], ["Ba", "2b", 0.5, 0, 0.277], ["Ga", "2a", 0, 0, 0.6984], ["Ge", "2b", 0.5, 0, 0.5768]], "relaxed_in": "r²SCAN", "starting_structure": "a calculated one from the Open Quantum Materials Database"}, "ground_state": {"method": "r²SCAN", "program": "dft", "energy_above_hull_meV_per_atom": 33, "magnetic_order": "ferromagnetic", "kind_of_order_is_decided_in_this_method": false}, "notes_on_the_results": {"notes": ["By Löwdin's projections, Ga's p orbital along the axis of Vzz holds 0.81 electrons, and the two across it 0.68 each on average. These counts move charge from anions to cations, so they compare only between sites with like neighbours, and to about 0.03 electron. In our tests an imbalance of under 0.2 electron followed the gradient poorly.", "At Ba1, Ba2 and Ge, a coarser mesh of k-points may change the gradient by up to a quarter, or by 0.04 × 10²¹ V/m² where it is small.", "Where the asymmetry is near 1, Vzz's sign and axis say little.", "The remaining notes are on the crystal's structure and ground state.", "The magnetic order is undecided, since no order with opposed spins was tried. DFT often gives a metal weak moments that the real one lacks, so this one's may not be real."]}, "run_times": {"this_property": ["r²SCAN single point with electric field gradients, 2 runs (4 atoms, spin-polarised): 79 s (2,816 k-points) and 3.2 min (7,488 k-points) on 16 vCPUs (AMD EPYC).", "r²SCAN single point (4 atoms, 1,600 k-points, spin-polarised): 52 s on 16 vCPUs (AMD EPYC).", "Together these used 86 vCPU-minutes."]}}